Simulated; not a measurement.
{"formula": "GaTi4S8", "space_group": "F-43m", "property": "phonon-limited electrical resistivity", "method": {"name": "An attempt at harmonic phonons and their coupling to each spin's electrons by linear response in PBEsol, without spin–orbit coupling, and then at the Boltzmann equation with the spins held as they came out, whose result our own script scales to the converged plasma energies", "program": "dft"}, "notes": ["Magnons and disorder of the spins are left out. They add to the resistivity and mix the two spins' currents, the more so the nearer the ordering temperature is, which isn't calculated here.", "These numbers are for spins that are held in order, which can itself make directions differ. If the real crystal orders only below 300 K, or not at all, then at 300 K its current isn't polarised, and any disordered moments may scatter more than the phonons do.", "It's in PBEsol since we don't run r²SCAN's linear response on magnets.", "The remaining notes are on the crystal's structure and ground state.", "Without a U, r²SCAN can turn an insulating sulfide or selenide with moments into a metal, as r²SCAN did GaV₄S₈ in our tests, though most such metals had no gap in HSE06 either.", "r²SCAN can give a metal moments that are too large, or that the real one lacks, and can choose the wrong order."], "caution": "Some of these results are doubtful; see the notes after them.", "structure": {"cell": {"a": 9.999}, "sites": [["Ga", "4a", 0, 0, 0], ["Ti", "16e", 0.3874, 0.3874, 0.3874], ["S", "16e", 0.1324, 0.1324, 0.1324], ["S", "16e", 0.6241, 0.6241, 0.6241]], "relaxed_in": "r²SCAN", "starting_structure": "a calculated one from the Materials Project"}, "values": {"resistivity_300K_microohm_cm": null}, "ground_state": {"method": "r²SCAN", "program": "dft", "energy_above_hull_meV_per_atom": 0, "magnetic_order": "antiferromagnetic"}, "notes_on_the_results": {"notes": ["No value is given. Its moments change by 100% with the smearing and k-points of the linear response, so they are too fragile for it.", "The run's numbers follow all the same. They may be far off.", "The DFT code relaxed the crystal again in PBEsol, starting from the ground state's magnetic order, where its volume is 4.4% smaller. The moments within its atoms' spheres are 42% below the ground state's. Linear response gave its harmonic phonons and their coupling to each spin's electrons, on a mesh that stands for a supercell 14 Å wide.", "With the spins held as they came out, the Boltzmann equation gives a perfect crystal 230 μΩ cm from phonons at 300 K, as the inverse of its mean conductivity. It is 227 in the plane of a and b, and 237 along c. The mean free path, weighted by the current, is 1.11 nm. That is so short that a real crystal's resistivity would begin to saturate.", "Carriers, in PBEsol: those of each spin have a plasma energy of 1.56 eV and 0.46 states per eV per atom, with λ = 0.91 and λ_tr = 1.11. λ_tr counts each collision by how much it turns the current.", "The two spins conduct alike along every direction, so the current isn't polarised.", "By Drude's formula, the resistivity is scaled from the plasma energies on the Fermi surface's mesh to the converged ones. On half as many points along each axis of that mesh, it differs by up to 15%. For a spin that carries much of the current, the density of states on the mesh for the Fermi surface is 11% below the converged one, so λ is probably about as much too low. The phonons' own mesh wasn't refined. At q = (0, 0, 0.5), q = (0.5, 0.5, 0) and q = (1, 0, 0.5) in the reciprocal axes of the cell that is given, where a distortion would double the magnetic cell, the phonons are merely interpolated, so an instability there could be missed."], "on_the_method": {"known_error": "It leaves out magnons and disorder of the spins, and in our tests it gave 0.24 to 0.79 times the measured resistivities of seven magnets that are ordered at 300 K, and Fe's current a polarisation of 21%, against 77% measured in a film (arXiv:2412.20531). Those runs had passed the checks that this one failed."}}, "run_times": {"this_property": ["PBEsol single point (26 atoms, 36 k-points, spin-polarised): 18 s on 4 vCPUs (AMD EPYC).", "PBEsol single point (26 atoms, 245 k-points, spin-polarised): 19 s on 16 vCPUs (AMD EPYC).", "PBEsol relaxation (26 atoms, 72 k-points, spin-polarised, 6 steps): 22 s on 16 vCPUs (AMD EPYC).", "PBEsol DFPT electron–phonon coupling with its ground state and Boltzmann resistivity (26 atoms, 32 k-points, 4-point q-mesh, 864-point fine k- and q-mesh, spin-polarised): 9.2 h on 60 vCPUs (Intel Xeon).", "Together these used 555 vCPU-hours."]}}